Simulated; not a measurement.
{"formula": "Mg2TiZn3", "space_group": "P4/mmm", "property": "relaxed structure and formation energy", "method": {"name": "r²SCAN", "program": "dft", "known_error": "On alloys and other crystals with few anions or none in our tests, it missed measured formation enthalpies by 0.05 eV per atom and volumes by 1.5% on average. Its competing phases and elements may have used any of our builds. Put on one zero, their energies agreed within 0.13 meV per atom in nine of ten, but about one magnetic run in fifty ended in another state."}, "notes": ["A learned potential took the relaxation's first steps, and DFT finished it. No distortion of lower symmetry was looked for, except any that an order of spins or orbitals brings, so the crystal may be unstable against one.", "The hull is built from a list of measured and predicted phases of these elements, in the same method. Most of those were relaxed by a learned potential and then loosely by DFT, which in a few left the potential's cell as it was.", "In our tests the cohesive energies of 22 transition metals missed by 0.4 eV per atom on average, and a compound carries its elements' errors in proportion.", "The states at the Fermi level are averaged over about 0.1 eV.", "A label such as Zn1 counts that element's sites, in the structure's order.", "The formation energy is relative to hcp Mg, ω-Ti (lower in r²SCAN than its usual form) and hcp Zn.", "Our list of phases has no other structure of this formula, so none was compared."], "structure": {"cell": {"a": 3.103, "c": 10.273}, "sites": [["Mg", "2g", 0, 0, 0.3268], ["Ti", "1a", 0, 0, 0], ["Zn", "1d", 0.5, 0.5, 0.5], ["Zn", "2h", 0.5, 0.5, 0.1553]], "relaxed_in": "r²SCAN", "before_relaxation": {"source": "a calculated one from the Alexandria database", "space_group": "P4/mmm", "cell": {"a": 3.131, "c": 10.409}, "sites": [["Mg", "2g", 0, 0, 0.3258], ["Ti", "1a", 0, 0, 0], ["Zn", "1d", 0.5, 0.5, 0.5], ["Zn", "2h", 0.5, 0.5, 0.1536]]}}, "values": {"formation_energy_eV_per_atom": -0.128, "energy_above_hull_meV_per_atom": 59, "cohesive_energy_eV_per_atom": 2.21, "band_gap_eV": 0.0, "states_at_fermi_level_per_eV_per_atom": 0.4, "unenhanced_sommerfeld_coefficient_mJ_per_K2_per_mol_of_atoms": 0.95, "density_g_per_cm3": 4.91, "volume_Å3_per_atom": 16.49, "magnetic_order": "none", "dimensions_of_bonding": 3, "is_polar": false, "nearest_neighbours_Å": {"Ti–Zn": 2.71, "Mg–Zn": 2.81}, "neighbours": {"Mg": "8 Zn (4 at 2.81 and 4 at 2.82 Å) and 4 Mg at 3.10 Å", "Ti": "8 Zn at 2.71 Å and 4 Ti at 3.10 Å", "Zn1": "8 Mg at 2.82 Å and 4 Zn at 3.10 Å", "Zn2": "4 Ti at 2.71 Å, 4 Mg at 2.81 Å and 5 Zn (4 at 3.10 and 1 at 3.19 Å)"}, "shortest_distances_of_other_pairs_Å": {"Mg–Ti": 3.36}, "lowest_mixture_of_other_formulas": [{"formula": "TiZn2", "space_group": "P6_3/mmc", "share_of_atoms": 0.5, "formation_energy_eV_per_atom": -0.29, "structure_is_from": "the Materials Project"}, {"formula": "MgZn2", "space_group": "P6_3/mmc", "share_of_atoms": 0.25, "formation_energy_eV_per_atom": -0.165, "structure_is_from": "the Materials Project"}, {"formula": "Mg", "share_of_atoms": 0.25}], "energy_above_that_mixture_meV_per_atom": 59}, "notes_on_the_results": {"notes": ["No lower state came from starting with parallel or opposed spins. The first, coarse run had moments, which died in the relaxation."]}, "run_times": {"relaxation_and_ground_state": ["The learned potential PET-MAD, first guess at the structure, which DFT may not use (6 atoms): 14 s on 4 vCPUs (AMD EPYC).", "r²SCAN single point, 12 runs: from 7 s (6 atoms, 384 k-points, light settings) to 21 s (12 atoms, 200 k-points, spin-polarised, light settings) on 4 vCPUs (AMD EPYC), summing to 2.2 min.", "r²SCAN relaxation, 2 runs (6 atoms, 392 k-points, spin-polarised, 5 steps): 9 s each on 16 vCPUs (AMD EPYC).", "r²SCAN single point with band energies (6 atoms, 486 k-points, bands at 207 k-points): 14 s on 4 vCPUs (AMD EPYC).", "Together these used 16 vCPU-minutes."]}}